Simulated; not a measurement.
{"formula": "CuGa3As2Te2", "space_group": "P-4m2", "property": "point defect", "of": {"defect": "N on Te's site"}, "method": {"name": "HSE06 supercell at one k-point, with the atoms held where r²SCAN+rVV10 left them after a search in PBEsol, and corrected for its size", "program": "VASP 6.6.1, with our DFT code for the band gap and the permittivities, and pydefect 0.10.1 for the correction", "known_error": "Only two deep acceptors' levels were checked, which were 0.06 and 0.13 eV deeper than measured."}, "notes": ["Charges from +1 to −1 were calculated, in a supercell of 64 atoms whose images lie 11.6 Å apart. There, at one mean-value k-point, away from Γ, VASP relaxed eight defect structures with PBEsol, and then, with r²SCAN+rVV10, the best at each charge that the defect held. A relaxation stops, often at its first step in the second functional, once it is predicted to gain under 4 meV more in the first or 8 meV in the second, and that gain is counted. One that runs out of steps may have up to 50 meV left. The size correction (after Kumagai and Oba) uses a static permittivity of 12.3 to 12.5 by axis, from our DFT code's perturbation theory with r²SCAN. That functional gives this crystal a direct gap of only 0.42 eV, so the permittivity is a rough one, from a coarse k-mesh that avoids the points of high symmetry.", "Only the nearest neighbours are listed, so longer bonds may be left out.", "A shallow level's depth isn't the hybrid's own, since the model takes its mass and permittivity from the study in r²SCAN.", "The remaining notes are on the crystal's structure and ground state.", "r²SCAN+rVV10 puts Cu's and Ag's filled d levels too high, so such a compound's gap is typically 0.6 to 1.1 eV too narrow, and can close.", "With spin–orbit coupling a gap in r²SCAN+rVV10 is usually too narrow, so it needn't be nearer the real one than the gap without."], "caution": "Some of these results are doubtful; see the notes after them.", "structure": {"cell": {"a": 4.098, "c": 11.733}, "sites": [["Cu", "1a", 0, 0, 0], ["Ga", "1d", 0, 0, 0.5], ["Ga", "2f", 0.5, 0.5, 0.2653], ["As", "2g", 0, 0.5, 0.3822], ["Te", "2g", 0, 0.5, 0.8742]], "relaxed_in": "r²SCAN+rVV10", "starting_structure": "a calculated one, made by putting other elements into a structure from the Materials Project or the Crystallography Open Database and relaxing it with the learned potential PET-OMat"}, "values": {"host_band_gap_eV": 0.93, "stable_charges": [0, -1], "transition_levels": [{"charges": "0/-1", "above_valence_band_eV": 0.04, "below_conduction_band_eV": 0.9, "kind": "shallow acceptor"}]}, "ground_state": {"method": "r²SCAN+rVV10", "program": "our DFT code", "energy_above_hull_meV_per_atom": 16, "magnetic_order": "none"}, "notes_on_the_results": {"notes": ["VASP then ran HSE06 on two of the defect's structures and on the perfect cell, with the atoms held. Those are the states that were stable in r²SCAN or might become so, and the hybrid hasn't tested any other charge. The valence-band top is the perfect cell's highest level, moved by r²SCAN's step from its k-point to the true top, and the gap of 0.9 eV is HSE06's by our DFT code. These values leave out spin–orbit coupling, which narrows the ground state's gap by 0.12 eV.", "As the Fermi level rises through the gap, the defect's charge goes from 0 to −1. (0/−1) is shallow: no deeper state of its hole was found, and a hydrogen-like model with a calculated band mass of 0.4 free-electron masses binds it by roughly 0.035 eV. No positive state was found to be stable in the gap.", "Counting from the valence-band top, the study from r²SCAN+rVV10's energies, in the same gap, has (0/−1) shallow, about 0.035 eV from the valence-band top by a hydrogen-like model.", "At a charge of −1, it has 2 Ga at 1.94 Å and 2 Cu at 1.97 Å, where Te had 2 Cu at 2.53 Å and 2 Ga at 2.62 Å, and lies 0.3 Å off the site, and 2 Cu atoms have moved 0.8 Å towards the defect's site.", "In HSE06 some of the charge is in a band at a charge of 0, so that state is left out.", "These further numbers aren't settled. A state at a charge of 0 isn't counted, since some of the charge is in a band. If it is counted, then by HSE06's own states, at 0 and −1, (0/−1) lies 0.12 eV above the valence-band top. The energy of so spread a hole depends on the cell. At its one k-point, the perfect crystal's highest filled level lies 0.13 eV below the valence-band top, and the hole gains up to 0.08 eV by exchange with itself."]}, "run_times": {"this_property": ["Our DFT code, r²SCAN single point, 2 runs (8 atoms): 11 s (50 k-points) and 14 s (196 k-points) on 4 vCPUs (AMD EPYC).", "Our DFT code, r²SCAN single point with band energies, 3 runs (8 atoms): from 11 s (147 k-points, bands at 4 k-points) to 30 s (128 k-points, bands at 85 k-points) on 4 vCPUs (AMD EPYC), summing to 54 s.", "Our DFT code, HSE06 single point with band energies (8 atoms, 147 k-points, bands at 3 k-points): 2.0 min on 16 vCPUs (AMD EPYC).", "Our DFT code, HSE06 single point (8 atoms, 147 k-points): 60 s on 16 vCPUs (AMD EPYC).", "Our DFT code, r²SCAN DFPT permittivity and Born charges with their ground state (8 atoms, 50 k-points): 6.3 min on 4 vCPUs (AMD EPYC).", "Our DFT code, r²SCAN DFPT Γ-point phonons with their ground state (8 atoms, 50 k-points): 22 min on 4 vCPUs (AMD EPYC).", "pydefect, finite-size charge corrections, 8 runs: 2 to 3 s each on 4 vCPUs (AMD EPYC), summing to 18 s.", "Its runs, timed or not, include those on the perfect crystal, and the semilocal search for the defect's structures."]}}